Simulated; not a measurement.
{"formula": "V4Si4O13", "space_group": "P-1", "property": "band gap", "method": {"name": "HSE06, without phonons or spin–orbit coupling", "program": "dft", "known_error": "In our tests on seven magnetic oxides of Ti or V, HSE06's gap was 0.9 to 2.2 eV wider than the measured one."}, "notes": ["Whether the gap is direct is judged in the zone of the magnetic cell, which is twice as large as the crystal's primitive cell and folds its bands.", "HSE06 can hold up moments and open a false gap in a compound that is really a metal, as many with one d electron or a mixed valence are.", "The remaining notes are on the crystal's structure and ground state.", "r²SCAN+U can choose the wrong magnetic order, or give one to a crystal that really has none."], "structure": {"cell": {"a": 6.806, "b": 7.714, "c": 9.962, "alpha": 68.47, "beta": 80.29, "gamma": 77.39}, "sites": [["V", "2i", 0.0787, 0.1952, 0.4881], ["V", "2i", 0.0703, 0.5506, 0.1263], ["V", "2i", 0.4183, 0.8035, 0.5105], ["V", "2i", 0.4188, 0.4589, 0.8799], ["Si", "2i", 0.118, 0.8534, 0.7899], ["Si", "2i", 0.2319, 0.8403, 0.2217], ["Si", "2i", 0.2321, 0.4186, 0.6682], ["Si", "2i", 0.432, 0.149, 0.2074], ["O", "2i", 0.001, 0.534, 0.6516], ["O", "2i", 0.021, 0.9745, 0.1687], ["O", "2i", 0.0746, 0.643, 0.8942], ["O", "2i", 0.1262, 0.8947, 0.6162], ["O", "2i", 0.206, 0.317, 0.8476], ["O", "2i", 0.2167, 0.7634, 0.3969], ["O", "2i", 0.2816, 0.6857, 0.1426], ["O", "2i", 0.3054, 0.2717, 0.5796], ["O", "2i", 0.3334, 0.8496, 0.8313], ["O", "2i", 0.3383, 0.364, 0.1108], ["O", "2i", 0.3795, 0.1011, 0.3829], ["O", "2i", 0.3948, -0.0172, 0.1598], ["O", "2i", 0.3994, 0.5531, 0.6537]], "relaxed_in": "r²SCAN+U (U = 1 eV on V)", "starting_structure": "a calculated one from the Materials Project"}, "values": {"band_gap_eV": 1.09, "gap_type": "indirect", "least_direct_gap_eV": 1.15, "sizes_of_the_largest_moments_within_atomic_spheres_μB": {"V": 2.24}}, "ground_state": {"method": "r²SCAN+U", "program": "dft", "energy_above_hull_meV_per_atom": 78, "band_gap_eV": 0.15, "magnetic_order": "antiferromagnetic"}, "run_times": {"this_property": ["HSE06 single point with band energies (84 atoms, 9 k-points, bands at 3 k-points, spin-polarised): 2.8 min on 32 vCPUs (AMD EPYC)."]}}